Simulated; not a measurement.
{"series": "Capture at the (-2/-3) level of Ta_Hf in Hf₀.₅Zr₀.₅O₂ in hafnia's polar orthorhombic form, with Hf and Zr in alternate (001) planes, alone and with a neighbouring defect", "what_changes": "the neighbour", "about": "These values are gathered from the members' own records, and the series may have further members that aren't given here. A pair of members is compared in the methods that have both. The methods disagree on it if two put it in opposite orders, each by more than any stated margin, and it's otherwise too close to tell if one is within that margin. Signs are counted likewise. A percentage is null where the mean size is within the margin. Agreement between methods doesn't show that they're right.", "quantities": [{"quantity": "the level above the valence band, in eV", "methods_and_checks": ["DFT, in supercells of 120 to 224 sites, with the screened hybrid HSE06, r²SCAN with 1/ε∞ of exact exchange (DD-r²SCAN), the middle-range hybrid HISS and plain r²SCAN. Each has its own band edges and its own curves, along the line between the two charges' minima. A small v is a vacancy. HSE06's levels passed their lab check, missing 55 measured ones, mostly in Si, Ge and GaN, by 0.13 eV on average (10% of the gap), while HISS's and r²SCAN's failed it. HSE06's differences within a host missed by 0.14 eV, nearly their own mean size, its only three in oxides were about 0.4 eV too shallow, and no gate oxide or silicon nitride was checked."], "members": [{"member": "Ta_Hf", "note": "-2 is never the stable charge. Its own record has further notes.", "HSE06": 5.07, "DD-r²SCAN": 5.54, "HISS": 5.87, "r²SCAN": 4.26}, {"member": "Ta_Hf–v_Hf", "note": "-2 is never the stable charge. Its own record has further notes.", "HSE06": 1.56, "DD-r²SCAN": 2.01, "HISS": 2.19, "r²SCAN": 0.83}, {"member": "Ta_Hf–v_O", "note": "It lies on site 1 of O's 4 kinds (1 Hf and 2 Zr at a mean 2.11 Å in the crystal).", "HSE06": 5.03, "DD-r²SCAN": 5.5, "HISS": 5.81, "r²SCAN": 4.22}, {"member": "Ta_Hf–v_Zr", "note": "-2 is never the stable charge. Its own record has further notes.", "HSE06": 1.57, "DD-r²SCAN": 2.01, "HISS": 2.2, "r²SCAN": 0.84}, {"member": "Ta_Hf–H_i", "HSE06": 5.15, "DD-r²SCAN": 5.51, "HISS": 5.82, "r²SCAN": 4.35}, {"member": "C_O–Ta_Hf", "note": "It lies on site 3 of O's 4 kinds (2 Hf and 2 Zr at a mean 2.19 Å in the crystal). -2 is never the stable charge. Its own record has further notes.", "HSE06": 5.13, "DD-r²SCAN": 5.59, "HISS": 5.94, "r²SCAN": 4.33}, {"member": "N_O–Ta_Hf", "note": "It lies on site 3 of O's 4 kinds (2 Hf and 2 Zr at a mean 2.19 Å in the crystal). -3 is never the stable charge. It's outside the gap in r²SCAN.", "HSE06": 5.34, "DD-r²SCAN": 5.72, "HISS": 6.07, "r²SCAN": 4.51}, {"member": "Ta_Hf–O_i", "note": "Its own record has further notes.", "HSE06": 5.01, "DD-r²SCAN": 5.49, "HISS": 5.87, "r²SCAN": 4.17}, {"member": "F_O–Ta_Hf", "note": "It lies on site 3 of O's 4 kinds (2 Hf and 2 Zr at a mean 2.19 Å in the crystal). -3 is never the stable charge. Its own record has further notes. It's outside the gap in r²SCAN.", "HSE06": 5.46, "DD-r²SCAN": 5.83, "HISS": 6.18, "r²SCAN": 4.58}, {"member": "Mg_Hf–Ta_Hf", "note": "-3 is never the stable charge. Its own record has further notes. It's outside the gap in r²SCAN.", "HSE06": 5.38, "DD-r²SCAN": 5.84, "HISS": 6.24, "r²SCAN": 4.51}, {"member": "Al_Hf–Ta_Hf", "note": "-3 is never the stable charge. Its own record has further notes. It's outside the gap in r²SCAN.", "HSE06": 5.31, "DD-r²SCAN": 5.83, "HISS": 6.2, "r²SCAN": 4.51}, {"member": "Si_Hf–Ta_Hf", "note": "-3 is never the stable charge. Its own record has further notes. It's outside the gap in r²SCAN.", "HSE06": 5.37, "DD-r²SCAN": 5.84, "HISS": 6.31, "r²SCAN": 4.5}, {"member": "Ga_Hf–Ta_Hf", "note": "It's outside the gap in r²SCAN.", "HSE06": 5.29, "DD-r²SCAN": 5.63, "HISS": 5.86, "r²SCAN": 4.5}, {"member": "Sr_Hf–Ta_Hf", "note": "Its own record has further notes.", "HSE06": 5.29, "DD-r²SCAN": 5.75, "HISS": 6.15, "r²SCAN": 4.42}, {"member": "Ta_Hf–Y_Hf", "note": "-2 is never the stable charge. -3 is never the stable charge. Its own record has further notes. It's outside the gap in r²SCAN.", "HSE06": 5.31, "DD-r²SCAN": 5.77, "HISS": 6.14, "r²SCAN": 4.51}, {"member": "Ta_Hf–Y_Zr", "note": "-2 is never the stable charge. Its own record has further notes.", "HSE06": 5.17, "DD-r²SCAN": 5.53, "HISS": 5.87, "r²SCAN": 4.35}, {"member": "La_Hf–Ta_Hf", "note": "Its own record has further notes.", "HSE06": 5.2, "DD-r²SCAN": 5.53, "HISS": 5.81, "r²SCAN": 4.43}, {"member": "La_Zr–Ta_Hf", "note": "-2 is never the stable charge. -3 is never the stable charge. Its own record has further notes.", "HSE06": 5.15, "DD-r²SCAN": 5.53, "HISS": 5.86, "r²SCAN": 4.34}], "agreement": {"margin": 0.03, "all methods": {"on_each_member's_sign": {"agree": 18, "disagree": 0}, "on_each_pair's_order": {"agree": 99, "disagree": 14, "too_close_to_tell": 40}}, "DD-r²SCAN against HSE06": {"on_each_member's_sign": {"agree": 18, "disagree": 0}, "on_each_pair's_order": {"agree": 116, "disagree": 2, "too_close_to_tell": 35}, "mean_difference": 0.426, "mean_absolute_difference_as_percent_of_the_mean_size": 8.8, "mean_absolute_difference_in_changes_between_members_as_percent_of_their_mean_size": 7.3}, "HISS against HSE06": {"on_each_member's_sign": {"agree": 18, "disagree": 0}, "on_each_pair's_order": {"agree": 110, "disagree": 11, "too_close_to_tell": 32}, "mean_difference": 0.756, "mean_absolute_difference_as_percent_of_the_mean_size": 15.7, "mean_absolute_difference_in_changes_between_members_as_percent_of_their_mean_size": 14.3}, "r²SCAN against HSE06": {"on_each_member's_sign": {"agree": 18, "disagree": 0}, "on_each_pair's_order": {"agree": 125, "disagree": 0, "too_close_to_tell": 28}, "mean_difference": -0.813, "mean_absolute_difference_as_percent_of_the_mean_size": 16.9, "mean_absolute_difference_in_changes_between_members_as_percent_of_their_mean_size": 5.5}}}, {"quantity": "the mean of the two charges' relaxation energies, in eV", "methods_and_checks": ["DFT, in supercells of 120 to 224 sites, with the screened hybrid HSE06, r²SCAN with 1/ε∞ of exact exchange (DD-r²SCAN), the middle-range hybrid HISS and plain r²SCAN. Each has its own band edges and its own curves, along the line between the two charges' minima. A small v is a vacancy. These missed their lab check: 20 in HSE06, mostly in GaN, were too large by 0.17 eV on average (53% of their mean), as an offset and not a factor, though changes within a host were good to 28%."], "members": [{"member": "Ta_Hf", "note": "-2 is never the stable charge. Its own record has further notes.", "HSE06": 1.13, "DD-r²SCAN": 1.17, "HISS": 1.28, "r²SCAN": 0.98}, {"member": "Ta_Hf–v_Hf", "note": "-2 is never the stable charge. Its own record has further notes. r²SCAN's rests on an extended curve.", "HSE06": 1.53, "DD-r²SCAN": 1.64, "HISS": 1.76, "r²SCAN": 1.39}, {"member": "Ta_Hf–v_O", "note": "It lies on site 1 of O's 4 kinds (1 Hf and 2 Zr at a mean 2.11 Å in the crystal).", "DD-r²SCAN": 0.78, "HISS": 0.83, "r²SCAN": 0.67}, {"member": "Ta_Hf–v_Zr", "note": "-2 is never the stable charge. Its own record has further notes. r²SCAN's rests on an extended curve.", "HSE06": 1.54, "DD-r²SCAN": 1.62, "HISS": 1.74, "r²SCAN": 1.36}, {"member": "Ta_Hf–H_i", "note": "r²SCAN's rests on an extended curve.", "DD-r²SCAN": 0.79, "HISS": 0.83, "r²SCAN": 0.66}, {"member": "C_O–Ta_Hf", "note": "It lies on site 3 of O's 4 kinds (2 Hf and 2 Zr at a mean 2.19 Å in the crystal). -2 is never the stable charge. Its own record has further notes. r²SCAN's rests on an extended curve.", "HSE06": 1.06, "HISS": 1.2, "r²SCAN": 0.93}, {"member": "N_O–Ta_Hf", "note": "It lies on site 3 of O's 4 kinds (2 Hf and 2 Zr at a mean 2.19 Å in the crystal). -3 is never the stable charge. HSE06's and r²SCAN's rest on an extended curve.", "HSE06": 0.98, "DD-r²SCAN": 1.01, "HISS": 1.05, "r²SCAN": 0.93}, {"member": "Ta_Hf–O_i", "note": "Its own record has further notes. r²SCAN's rests on an extended curve.", "HSE06": 1.32, "DD-r²SCAN": 1.38, "HISS": 1.49, "r²SCAN": 1.17}, {"member": "F_O–Ta_Hf", "note": "It lies on site 3 of O's 4 kinds (2 Hf and 2 Zr at a mean 2.19 Å in the crystal). -3 is never the stable charge. Its own record has further notes. HSE06's, DD-r²SCAN's, HISS's and r²SCAN's rest on an extended curve.", "DD-r²SCAN": 0.8, "HISS": 0.87}, {"member": "Mg_Hf–Ta_Hf", "note": "-3 is never the stable charge. Its own record has further notes. r²SCAN's rests on an extended curve.", "HSE06": 1.18, "DD-r²SCAN": 1.27, "HISS": 1.37, "r²SCAN": 0.96}, {"member": "Al_Hf–Ta_Hf", "note": "-3 is never the stable charge. Its own record has further notes. HSE06's, DD-r²SCAN's, HISS's and r²SCAN's rest on an extended curve.", "HSE06": 1.32, "HISS": 1.28}, {"member": "Si_Hf–Ta_Hf", "note": "-3 is never the stable charge. Its own record has further notes.", "HSE06": 0.98, "DD-r²SCAN": 1.04, "r²SCAN": 0.78}, {"member": "Ga_Hf–Ta_Hf", "note": "r²SCAN's rests on an extended curve.", "HSE06": 0.78, "DD-r²SCAN": 0.86}, {"member": "Sr_Hf–Ta_Hf", "note": "Its own record has further notes. In r²SCAN the relaxation energy of Sr_Hf–Ta_Hf(-3) is from a calculated point that the curves leave out, where the carrier has partly spread.", "DD-r²SCAN": 1.31, "HISS": 1.4, "r²SCAN": 0.95}, {"member": "Ta_Hf–Y_Hf", "note": "-2 is never the stable charge. -3 is never the stable charge. Its own record has further notes. HSE06's, DD-r²SCAN's, HISS's and r²SCAN's rest on an extended curve."}, {"member": "Ta_Hf–Y_Zr", "note": "-2 is never the stable charge. Its own record has further notes. r²SCAN's rests on an extended curve.", "DD-r²SCAN": 0.98, "HISS": 1.0, "r²SCAN": 0.88}, {"member": "La_Hf–Ta_Hf", "note": "Its own record has further notes. r²SCAN's rests on an extended curve.", "HSE06": 0.76, "DD-r²SCAN": 0.81, "HISS": 0.82, "r²SCAN": 0.67}, {"member": "La_Zr–Ta_Hf", "note": "-2 is never the stable charge. -3 is never the stable charge. Its own record has further notes. r²SCAN's rests on an extended curve.", "HSE06": 0.91, "DD-r²SCAN": 0.96, "HISS": 0.99, "r²SCAN": 0.84}]}, {"quantity": "the classical barrier to capturing an electron, in eV, where the level is in the gap and the curves give one under 2.5", "methods_and_checks": ["DFT, in supercells of 120 to 224 sites, with the screened hybrid HSE06, r²SCAN with 1/ε∞ of exact exchange (DD-r²SCAN), the middle-range hybrid HISS and plain r²SCAN. Each has its own band edges and its own curves, along the line between the two charges' minima. A small v is a vacancy. These missed their lab check: half of 16 in HSE06 were 0.12 to 2.3 eV where the measured activation energy is under 0.09, so a high one doesn't show that the real capture is slow."], "members": [{"member": "Ta_Hf", "note": "-2 is never the stable charge. Its own record has further notes. HSE06's rests on an extended curve.", "DD-r²SCAN": 0.08}, {"member": "Ta_Hf–v_Hf", "note": "-2 is never the stable charge. Its own record has further notes."}, {"member": "Ta_Hf–v_O", "note": "It lies on site 1 of O's 4 kinds (1 Hf and 2 Zr at a mean 2.11 Å in the crystal).", "HSE06": 0.01, "DD-r²SCAN": 0.0, "HISS": 0.01, "r²SCAN": 0.07}, {"member": "Ta_Hf–v_Zr", "note": "-2 is never the stable charge. Its own record has further notes."}, {"member": "Ta_Hf–H_i", "note": "DD-r²SCAN's rests on an extended curve.", "HSE06": 0.02, "DD-r²SCAN": 0.0, "HISS": 0.01}, {"member": "C_O–Ta_Hf", "note": "It lies on site 3 of O's 4 kinds (2 Hf and 2 Zr at a mean 2.19 Å in the crystal). -2 is never the stable charge. Its own record has further notes.", "HSE06": 0.08, "DD-r²SCAN": 0.03}, {"member": "N_O–Ta_Hf", "note": "It lies on site 3 of O's 4 kinds (2 Hf and 2 Zr at a mean 2.19 Å in the crystal). -3 is never the stable charge.", "DD-r²SCAN": 0.05}, {"member": "Ta_Hf–O_i", "note": "Its own record has further notes.", "DD-r²SCAN": 0.07}, {"member": "F_O–Ta_Hf", "note": "It lies on site 3 of O's 4 kinds (2 Hf and 2 Zr at a mean 2.19 Å in the crystal). -3 is never the stable charge. Its own record has further notes. HSE06's and DD-r²SCAN's rest on an extended curve.", "DD-r²SCAN": 0.03}, {"member": "Mg_Hf–Ta_Hf", "note": "-3 is never the stable charge. Its own record has further notes."}, {"member": "Al_Hf–Ta_Hf", "note": "-3 is never the stable charge. Its own record has further notes. HSE06's and DD-r²SCAN's rest on an extended curve."}, {"member": "Si_Hf–Ta_Hf", "note": "-3 is never the stable charge. Its own record has further notes."}, {"member": "Ga_Hf–Ta_Hf", "HSE06": 0.06, "DD-r²SCAN": 0.0, "HISS": 0.02}, {"member": "Sr_Hf–Ta_Hf", "note": "Its own record has further notes."}, {"member": "Ta_Hf–Y_Hf", "note": "-2 is never the stable charge. -3 is never the stable charge. Its own record has further notes. HSE06's and HISS's rest on an extended curve."}, {"member": "Ta_Hf–Y_Zr", "note": "-2 is never the stable charge. Its own record has further notes.", "HSE06": 0.08, "DD-r²SCAN": 0.01, "HISS": 0.04}, {"member": "La_Hf–Ta_Hf", "note": "Its own record has further notes.", "HSE06": 0.04, "DD-r²SCAN": 0.0, "HISS": 0.0}, {"member": "La_Zr–Ta_Hf", "note": "-2 is never the stable charge. -3 is never the stable charge. Its own record has further notes.", "HSE06": 0.06, "DD-r²SCAN": 0.01, "HISS": 0.03}]}, {"quantity": "the classical barrier to capturing a hole, in eV, where the level is in the gap and the curves give one under 2.5", "methods_and_checks": ["DFT, in supercells of 120 to 224 sites, with the screened hybrid HSE06, r²SCAN with 1/ε∞ of exact exchange (DD-r²SCAN), the middle-range hybrid HISS and plain r²SCAN. Each has its own band edges and its own curves, along the line between the two charges' minima. A small v is a vacancy. These missed their lab check: half of 16 in HSE06 were 0.12 to 2.3 eV where the measured activation energy is under 0.09, so a high one doesn't show that the real capture is slow."], "members": [{"member": "Ta_Hf", "note": "-2 is never the stable charge. Its own record has further notes. HSE06's is over 2.5."}, {"member": "Ta_Hf–v_Hf", "note": "-2 is never the stable charge. Its own record has further notes. HSE06's, DD-r²SCAN's, HISS's and r²SCAN's rest on an extended curve.", "HSE06": 0.0, "DD-r²SCAN": 0.06, "HISS": 0.04, "r²SCAN": 0.04}, {"member": "Ta_Hf–v_O", "note": "It lies on site 1 of O's 4 kinds (1 Hf and 2 Zr at a mean 2.11 Å in the crystal). HSE06's is over 2.5."}, {"member": "Ta_Hf–v_Zr", "note": "-2 is never the stable charge. Its own record has further notes. HSE06's, DD-r²SCAN's, HISS's and r²SCAN's rest on an extended curve.", "HSE06": 0.0, "DD-r²SCAN": 0.03, "HISS": 0.05, "r²SCAN": 0.03}, {"member": "Ta_Hf–H_i", "note": "HSE06's is over 2.5."}, {"member": "C_O–Ta_Hf", "note": "It lies on site 3 of O's 4 kinds (2 Hf and 2 Zr at a mean 2.19 Å in the crystal). -2 is never the stable charge. Its own record has further notes. HSE06's is over 2.5."}, {"member": "N_O–Ta_Hf", "note": "It lies on site 3 of O's 4 kinds (2 Hf and 2 Zr at a mean 2.19 Å in the crystal). -3 is never the stable charge. HSE06's is over 2.5."}, {"member": "Ta_Hf–O_i", "note": "Its own record has further notes. HSE06's is over 2.5."}, {"member": "F_O–Ta_Hf", "note": "It lies on site 3 of O's 4 kinds (2 Hf and 2 Zr at a mean 2.19 Å in the crystal). -3 is never the stable charge. Its own record has further notes. HSE06's is over 2.5."}, {"member": "Mg_Hf–Ta_Hf", "note": "-3 is never the stable charge. Its own record has further notes. HSE06's is over 2.5."}, {"member": "Al_Hf–Ta_Hf", "note": "-3 is never the stable charge. Its own record has further notes. HSE06's is over 2.5."}, {"member": "Si_Hf–Ta_Hf", "note": "-3 is never the stable charge. Its own record has further notes. HSE06's is over 2.5."}, {"member": "Ga_Hf–Ta_Hf", "note": "HSE06's is over 2.5."}, {"member": "Sr_Hf–Ta_Hf", "note": "Its own record has further notes. HSE06's is over 2.5."}, {"member": "Ta_Hf–Y_Hf", "note": "-2 is never the stable charge. -3 is never the stable charge. Its own record has further notes. HSE06's is over 2.5."}, {"member": "Ta_Hf–Y_Zr", "note": "-2 is never the stable charge. Its own record has further notes. HSE06's is over 2.5."}, {"member": "La_Hf–Ta_Hf", "note": "Its own record has further notes. HSE06's is over 2.5."}, {"member": "La_Zr–Ta_Hf", "note": "-2 is never the stable charge. -3 is never the stable charge. Its own record has further notes. HSE06's is over 2.5."}], "agreement": {"margin": 0.03, "all methods": {"on_each_member's_sign": {"agree": 0, "disagree": 0, "too_close_to_tell": 2}, "on_each_pair's_order": {"agree": 0, "disagree": 0, "too_close_to_tell": 1}}, "DD-r²SCAN against HSE06": {"on_each_member's_sign": {"agree": 0, "disagree": 0, "too_close_to_tell": 2}, "on_each_pair's_order": {"agree": 0, "disagree": 0, "too_close_to_tell": 1}, "mean_difference": 0.045, "mean_absolute_difference_as_percent_of_the_mean_size": null, "mean_absolute_difference_in_changes_between_members_as_percent_of_their_mean_size": null}, "HISS against HSE06": {"on_each_member's_sign": {"agree": 0, "disagree": 0, "too_close_to_tell": 2}, "on_each_pair's_order": {"agree": 0, "disagree": 0, "too_close_to_tell": 1}, "mean_difference": 0.045, "mean_absolute_difference_as_percent_of_the_mean_size": null, "mean_absolute_difference_in_changes_between_members_as_percent_of_their_mean_size": null}, "r²SCAN against HSE06": {"on_each_member's_sign": {"agree": 0, "disagree": 0, "too_close_to_tell": 2}, "on_each_pair's_order": {"agree": 0, "disagree": 0, "too_close_to_tell": 1}, "mean_difference": 0.035, "mean_absolute_difference_as_percent_of_the_mean_size": null, "mean_absolute_difference_in_changes_between_members_as_percent_of_their_mean_size": null}}}]}